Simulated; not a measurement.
{"formula": "Li4Y3NpSe8", "space_group": "R-3m", "property": "relaxed structure and formation energy", "method": {"name": "r²SCAN", "program": "dft", "known_error": "On compounds of Pa to Cm in our tests, with or without rVV10, it missed over 50 measured formation enthalpies by 0.07 to 0.08 eV per atom and 147 volumes by 2.2% on average."}, "notes": ["A learned potential took the relaxation's first steps, and DFT finished it. No distortion of lower symmetry was looked for, except any that an order of spins or orbitals brings, so the crystal may be unstable against one.", "The values with spin–orbit coupling rest on a further run, with no atom moved and the spins started along c. All the others leave it out. With Pa to Cm we haven't tested the coupling's effect on the formation energy against measurement, and it can differ much between functionals and between programs.", "The hull is built from a list of measured and predicted phases of these elements, in the same method. Most of those were relaxed by a learned potential and then loosely by DFT, which in a few left the potential's cell as it was.", "In our tests the cohesive energies of 22 transition metals missed by 0.4 eV per atom on average, and a compound carries its elements' errors in proportion.", "In our tests the cohesive energies of Th to Cm missed by up to 1 eV per atom.", "A label such as Li1 counts that element's sites, in the structure's order.", "Our list of phases has no other structure of this formula, so none was compared.", "A partly filled 5f shell has several states in r²SCAN, and a calculation can end in one that is up to 0.1 eV per atom above the lowest, with another gap and another ranking of the magnetic orders.", "The moments on neptunium are the spins alone, without the orbital moment, which opposes the spin and is usually as large or larger. The real moments on neptunium, and their order, may be quite different, or they may vanish.", "Neptunium has no stable isotope, so this crystal is radioactive.", "Whether the band gap is direct is left open, since the calculated cell, of 32 atoms, is nearly 8 copies of a smaller one, whose bands it folds together. r²SCAN puts the filled 5f levels of neptunium too high and the empty ones too low, so the real gap may be much wider than r²SCAN's.", "With spin–orbit coupling a gap in r²SCAN is usually too narrow, so it needn't be nearer the real one than the gap without.", "r²SCAN can choose the wrong magnetic order, or give one to a crystal that really has none."], "caution": "Some of these results are doubtful; see the notes after them.", "values": {"formation_energy_eV_per_atom": -1.906, "energy_above_hull_meV_per_atom": 6, "cohesive_energy_eV_per_atom": 4.61, "band_gap_eV": 1.02, "density_g_per_cm3": 5.12, "volume_Å3_per_atom": 23.58, "magnetic_order": "antiferromagnetic", "kind_of_order_is_decided_in_this_method": null, "net_moment_μB_per_formula_unit": 0.0, "formation_energy_with_spin_orbit_eV_per_atom": -1.892, "band_gap_with_spin_orbit_eV": 0.75, "dimensions_of_bonding": 3, "is_polar": false, "nearest_neighbours_Å": {"Li–Se": 2.82, "Y–Se": 2.86, "Np–Se": 2.92}, "neighbours": {"Li1": "6 Se at 2.82 Å [LiSe₆ octahedron]", "Li2": "6 Se (2 at 2.86 and 4 at 2.87 Å) [LiSe₆ octahedron, angles 87 to 93°]", "Y": "6 Se (4 at 2.86 and 2 at 2.87 Å) [YSe₆ octahedron]", "Np": "6 Se at 2.92 Å [NpSe₆ octahedron]", "Se1": "3 Li at 2.86 Å and 3 Y at 2.87 Å", "Se2": "3 Li (1 at 2.82 and 2 at 2.87 Å), 2 Y at 2.86 Å and 1 Np at 2.92 Å"}, "lowest_mixture_of_other_formulas": [{"formula": "LiYSe2", "space_group": "R-3m", "share_of_atoms": 0.75, "formation_energy_eV_per_atom": -1.961, "structure_is_from": "the Materials Project"}, {"formula": "Np2Se3", "space_group": "Pnma", "share_of_atoms": 0.156, "formation_energy_eV_per_atom": -1.964, "structure_is_by_analogy": true}, {"formula": "Li2Se", "space_group": "Fm-3m", "share_of_atoms": 0.094, "formation_energy_eV_per_atom": -1.429, "structure_is_from": "the Materials Project"}], "energy_above_that_mixture_meV_per_atom": 6}, "structure": {"cell": {"a": 8.195, "c": 19.463}, "sites": [["Li", "3a", 0, 0, 0], ["Li", "9e", 0.5, 0, 0], ["Y", "9d", 0.5, 0, 0.5], ["Np", "3b", 0, 0, 0.5], ["Se", "6c", 0, 0, 0.2504], ["Se", "18h", 0.1635, 0.8365, 0.0822]], "relaxed_in": "r²SCAN", "before_relaxation": {"source": "a calculated one from the Alexandria database", "space_group": "R-3m", "cell": {"a": 8.173, "c": 19.506}, "sites": [["Li", "3a", 0, 0, 0], ["Li", "9e", 0.5, 0, 0], ["Y", "9d", 0.5, 0, 0.5], ["Np", "3b", 0, 0, 0.5], ["Se", "6c", 0, 0, 0.2513], ["Se", "18h", 0.1652, 0.8348, 0.0818]]}}, "notes_on_the_results": {"notes": ["Through its 6 Se, Li1 shares edges with 6 Li and 6 Y, and corners with 6 Np. Through its 6 Se, Li2 shares edges with 6 Li, 4 Y and 2 Np, and corners with 6 Y. Through its 6 Se, Y shares edges with 6 Li, 4 Y and 2 Np, and corners with 6 Li. Through its 6 Se, Np shares edges with 6 Li and 6 Y, and corners with 6 Li.", "The formation energy is relative to bcc Li, hcp Y (ferromagnetic in r²SCAN, unlike the real metal; the moments lower that metal by about 40 meV per Y atom), α-Np and trigonal Se.", "Its band edges weren't searched for again with spin–orbit coupling, so its gap with that may be too wide.", "A run with spin–orbit coupling can settle in several states, so it was started both afresh and from the saved density of a run without the coupling. The start from the density gives the values with the coupling, since it ended 84 meV per Np atom below the fresh start, which had a gap of 0.48 eV. These starts can't rule out a still lower state. Each run that read the density was on the DFT code, and its time includes a repeat of the run that saved it.", "The runs that ranked the magnetic orders may have filled the f orbitals differently. Another order may be as low or lower, so the one that is given isn't established."]}, "run_times": {"relaxation_and_ground_state": ["The learned potential PET-OMat, first guess at the structure, which DFT may not use (16 atoms): 9 s on 4 vCPUs (Intel Xeon).", "r²SCAN single point, 4 runs (16 atoms, spin-polarised): from 60 s (3×3×3 k-mesh) to 2.0 min (4×4×4 k-mesh, light settings) on 4 vCPUs (Intel Xeon), summing to 5.4 min.", "r²SCAN single point, 7 runs (spin-polarised): from 16 s (32 atoms, 25 k-points, light settings) to 7.7 min (32 atoms, 64 k-points) on 16 vCPUs, summing to 17 min.", "r²SCAN relaxation, 2 runs (16 atoms, spin-polarised, 6 steps): 2.4 min (4×4×4 k-mesh) and 3.1 min (5×5×5 k-mesh) on 16 vCPUs (Intel Xeon).", "r²SCAN single point with band energies, 2 runs (32 atoms, 64 k-points, spin-polarised): 8.0 min (bands at 12 k-points) and 8.9 min (bands at 58 k-points) on 32 vCPUs (Intel Xeon).", "r²SCAN single point with band energies (32 atoms, 15 k-points, bands at 9 k-points, spin-polarised): 1.7 min on 16 vCPUs (Intel Xeon).", "r²SCAN+SOC single point with band energies, 2 runs (32 atoms, 15 k-points, bands at 9 k-points): 21 to 37 min each on 16 vCPUs (Intel Xeon).", "Together these used 31 vCPU-hours."]}}